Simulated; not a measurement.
{"formula": "ZrTi2Ni3PdAs4", "space_group": "Pm", "property": "band gap", "method": {"name": "HSE06, without phonons or spin–orbit coupling", "program": "dft", "known_error": "In our tests HSE06 closed several narrow gaps, of up to 0.3 eV, and an optical one of 0.75 eV. A zero can also be false where the real crystal has a lower symmetry."}, "values": {"band_gap_eV": 0.0}, "structure": {"cell": {"a": 6.279, "b": 3.776, "c": 7.197, "beta": 90.84}, "sites": [["Zr", "1a", 0, 0, 0], ["Ti", "1b", 0.0677, 0.5, 0.6201], ["Ti", "1b", 0.5585, 0.5, 0.4876], ["Ni", "1a", 0.9011, 0, 0.3689], ["Ni", "1b", 0.1519, 0.5, 0.2589], ["Ni", "1b", 0.6805, 0.5, 0.8669], ["Pd", "1a", 0.3875, 0, 0.748], ["As", "1a", 0.2845, 0, 0.4078], ["As", "1a", 0.7822, 0, 0.674], ["As", "1b", 0.3025, 0.5, 0.9537], ["As", "1b", 0.7612, 0.5, 0.1924]], "relaxed_in": "r²SCAN", "starting_structure": "a calculated one from the Open Quantum Materials Database"}, "ground_state": {"method": "r²SCAN", "program": "dft", "energy_above_hull_meV_per_atom": 32, "band_gap_eV": 0.0, "magnetic_order": "none"}, "notes_on_the_results": {"notes": ["The valence and conduction bands overlap, by at least 0.36 eV."]}, "run_times": {"this_property": ["HSE06 single point with band energies (11 atoms, 105 k-points, bands at 18 k-points): 34 s on 16 vCPUs (AMD EPYC)."]}}